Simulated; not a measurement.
{"formula": "Sc3Au2Zn2", "space_group": "Cmmm", "property": "optical response and colour of a metal", "method": {"name": "r²SCAN", "program": "dft", "known_error": "In our tests on 21 metals, its reflectance near 633 nm missed the measured one by 4 percentage points in the median, but by 19 to 28 in copper, TiN and AuAl₂, and in an earlier test by 38 in VN."}, "notes": ["The spectrum is that of independent particles, without local fields or spin–orbit coupling. The free electrons' damping isn't calculated, but taken as 0.1 eV. The transitions between bands are smeared by 0.1 eV, and their lifetimes, which would smooth peaks and dips, are left out.", "A reflectance is a flat surface's at normal incidence, and the colour is that of its mirror reflection in daylight. They and ε are means over polarisations. The film is free-standing and has that mean ε, and the sunlight is AM1.5G. The sphere is far smaller than the wavelength, and a value for a range is a mean over photon energy.", "r²SCAN puts the filled d bands of Au too high, so any transitions from them begin too low, in a true metal by some tenths of an eV.", "The lowest plasmon is taken as the first energy at which ε₁ rises through zero with an ε₂ under 2, or under 5 if that zero is sharp. The strongest peak of energy loss can lie far higher. Over 8 eV ε₁ often grazes zero, so the plasmon can be many eV wide, and another zero could have counted. Its energy hasn't been tested against measurement."], "structure": {"cell": {"a": 4.039, "b": 19.349, "c": 3.275}, "sites": [["Sc", "2a", 0, 0, 0], ["Sc", "4i", 0, 0.1585, 0], ["Au", "4j", 0, 0.4224, 0.5], ["Zn", "4j", 0, 0.284, 0.5]], "relaxed_in": "r²SCAN", "starting_structure": "a calculated one from the Alexandria database"}, "values": {"unscreened_plasma_energy_of_free_electrons_eV": 4.67, "least_unscreened_plasma_energy_over_polarisations_eV": 3.25, "polarisation_of_plasmon_and_onset": "along c", "lowest_plasmon_eV": 12.47, "interband_onset_eV": null, "reflectance_percent": {"450 nm": 37, "550 nm": 44, "633 nm": 55, "650 nm": 59}, "permittivity_at_633_nm": {"ε1": -5.3, "ε2": 8.0}, "interband_ε2": {"0.5 eV": 76, "0.75 eV": 51, "1 eV": 32, "1.25 eV": 20, "1.5 eV": 14, "2 eV": 7.6, "3 eV": 7.2, "5 eV": 11}, "plasmonic_quality_−ε1/ε2_at_633_nm": 0.66, "colour_CIELAB": {"L*": 73, "a*": 5, "b*": 10, "C*": 11}, "sunlight_absorbed_by_an_opaque_piece_percent": 38, "daylight_through_a_10_nm_film_percent": 46, "width_of_hyperbolic_range_eV": 0.0, "absorption_of_a_small_sphere_in_water_um2_per_um3": {"400 to 700 nm": 28, "700 to 1350 nm": 6.0}, "mean_interband_ε2_from_800_to_2500_nm": 36}, "ground_state": {"method": "r²SCAN", "program": "dft", "energy_above_hull_meV_per_atom": 98, "magnetic_order": "none"}, "notes_on_the_results": {"notes": ["The free electrons' plasma energy is 4.67 eV (4.9 along a, 3.3 along b and 5.6 along c). The plasmon is given for light polarised along c, where the crystal conducts best. That polarisation's ε₁ first rises through zero at 2.60 eV, but with an ε₂ of 8.8 that is too damped to count as a plasmon. The lowest zero that is sharp, or has little loss, is the plasmon at 12.47 eV.", "Up to 8 eV, the mean ε₂ of the transitions between bands has a local peak of 11 at 5.1 eV. For light polarised along c, the ε₂ of the transitions between bands is already over 1 at 0.3 eV, the lowest energy that is looked at, so no onset is given. A clear window, in which it stays under 1 just above the plasmon, is looked for only where the plasmon lies under 5 eV.", "At 633 nm, by axis, ε is −3.5 + 6.1i along a, −9.1 + 9.4i along b and −3.2 + 8.4i along c. Depending on the polarisation, it reflects 50% along a, 67% along b and 49% along c, a contrast of 17 points by the unrounded values.", "The absorption of a small sphere of it in water has no strong, clear peak between 0.5 and 5 eV. The sphere's plasmon needs ε₁ near −3.5 and a small ε₂.", "From 4.84 eV to 5.53 eV, ε₁ is negative for one polarisation and positive for another, and that is the widest of several such stretches. But to count as hyperbolic it has to be larger in size than ε₂ in both, and no such range is 0.05 eV wide. Within that stretch it comes nearest at 5.18 eV, where ε is 4.3 + 12i along a, −4.1 + 11i along b and −1.1 + 11i along c."]}, "run_times": {"this_property": ["r²SCAN single point with independent-particle optics (7 atoms, 528 k-points, 264-point k-mesh for the optics, 104 bands, k·p interpolation between the k-points): 1.8 min on 4 vCPUs (Intel Xeon)."]}}